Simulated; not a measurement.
{"formula": "Ag2Sb2S5", "space_group": "P-1", "property": "effective masses", "method": {"name": "r²SCAN without spin–orbit coupling or phonons, as the bare bands' conductivity masses, averaged over each edge's carriers at 300 K", "program": "The DFT code and BoltzTraP2 26.3.1", "known_error": "In our tests against HSE06 with spin–orbit coupling, r²SCAN's mean masses were 8% off for the electrons of 12 semiconductors and 13% off for the holes of nine, which were mostly too light."}, "notes": ["A carrier's mass is the harmonic mean over directions.", "The distance to the next band is the least at one k-point, among the states within 0.1 eV of the edge.", "Spin–orbit coupling on its heavy atoms can change the masses markedly.", "Coordinates of k are in the reciprocal axes of the conventional cell.", "The remaining notes are on the crystal's structure and ground state.", "r²SCAN puts Cu's and Ag's filled d levels too high, so such a compound's gap is typically 0.6 to 1.1 eV too narrow, and can close."], "values": {"electron_mass_mₑ": 0.21, "electron_masses_by_direction_mₑ": {"at 7° from [111]": 0.088, "at 7° from a": 0.41, "at 13° from [01−1]": 1.5}, "electron_density_of_states_mass_mₑ": 0.35, "effective_density_of_conduction_states_at_300_K_per_cm3": 5.2e+18, "conduction_bottom_at": "zone-boundary point k = (0, 0.5, 0)", "distance_to_the_next_conduction_band_eV": 0.6, "hole_mass_mₑ": 0.65, "hole_masses_by_direction_mₑ": {"at 12° from [111]": 0.32, "at 9° from [1−11]": 1.0, "at 13° from a": 1.9}, "hole_density_of_states_mass_mₑ": 0.83, "effective_density_of_valence_states_at_300_K_per_cm3": 1.9e+19, "valence_top_at": "zone-boundary point k = (0.5, 0, −0.5)", "distance_to_the_next_valence_band_eV": 0.89}, "structure": {"cell": {"a": 4.343, "b": 7.182, "c": 8.009, "alpha": 107.71, "beta": 100.53, "gamma": 104.02}, "sites": [["Ag", "2i", 0.48, 0.062, 0.8281], ["Sb", "2i", 0.167, 0.3876, 0.2743], ["S", "1a", 0, 0, 0], ["S", "2i", 0.4615, 0.7437, 0.5547], ["S", "2i", 0.4261, 0.4119, 0.8597]], "relaxed_in": "r²SCAN", "starting_structure": "a calculated one from the Alexandria database"}, "ground_state": {"method": "r²SCAN", "program": "dft", "energy_above_hull_meV_per_atom": 100, "magnetic_order": "none"}, "run_times": {"this_property": ["r²SCAN single point with band energies, 5 runs (9 atoms, 112 k-points): from 10 s (bands at 266 k-points) to 13 s (bands at 292 k-points) on 16 vCPUs (AMD EPYC), summing to 58 s.", "BoltzTraP2, band interpolation and Boltzmann transport (9 atoms, 2 bands, 664 irreducible k-points): 13 s on 4 vCPUs (AMD EPYC).", "Together these used 16 vCPU-minutes."]}}